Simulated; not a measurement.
{"step": "MoCl4* + H* → MoCl3* + HCl*", "covered_by": "H*, 12 in the cell, or 10.8 a nm²", "face": "Mo(321)", "about": "Part of a network of reactions for the thermal atomic layer deposition of Mo on itself. The slab was cut from the crystal at rev-vdW-DF2's lattice (a = 3.149 Å), and is 8.2 Å thick, with its lowest 45% of atoms held. It has narrow (110) terraces, between close-packed steps. In rev-vdW-DF2's tests of this slab with Cl, CO and an adatom, a finer k-mesh than the energies' moved an energy of adsorption by up to 0.02 eV (0.9%), a wider cell (where the site was the same) by 0.010 eV (0.5%), and more held layers by 0.007 eV (0.4%), where the percentages are of those energies' mean size.", "method": "Plane-wave PAW DFT in our DFT code. rev-vdW-DF2 made the structures and vibrations, from starts that learned potentials proposed, and r²SCAN+rVV10, optB88-vdW and RPBE are single points on those structures. optB88-vdW is close kin to rev-vdW-DF2, so their agreement shows little. RPBE has no dispersion, so it binds large fragments too weakly, to the slab and to each other. A star marks what is adsorbed. Energies are electronic, with no zero-point energy unless they say so. PET-MAD ran with D3 dispersion. The slab is Mo66, with its lowest 30 atoms held, in a cell of 1.11 nm² by 25 Å, with a dipole correction. Its k-mesh is 2×2 shifted for structures and 3×3 for energies, which are extrapolated from a Gaussian smearing of 0.2 eV. Each energy had a search for lower electronic states. rev-vdW-DF2's also tested for a magnet, and the other methods have spin only where it found one. In a bond or a structure the slab's atoms are marked (s) and the layer's (l), and z is from the slab's highest atom under the layer alone. Atoms count as bonded within 1.22 times the sum of their covalent radii plus 0.1 Å, and hollows of different stacking aren't told apart. Wavenumbers are with the slab held still, so by the reduced mass the stretch of a bond to one of its atoms is too low, by up to about half where that atom is much the lighter. The layer is held still too, so the stretch of a heavy atom's bond to one of its light atoms can be several times too low. The layer's copies are spectators, and whatever the equation names is added to them. Every structure has that same count, which stay whole on the slab but are arranged anew, and its energy is taken against the layer alone, as its own search arranged it, which needn't be the lowest way. What is added can squeeze the spectators into the rest of a small cell, which can cost more than on a wide face at this coverage. Only a metal atom that is added, bare or in a complex, may bond to spectators, and not if one of its ligands is their like. Any other bond to one counts as another species, and so as another step. Whether such a layer would form, or last at a process's temperature, isn't tested here. Each reactant and product is at its lowest found, in a cell of its own with the whole layer. But MoCl4* was sought by landing the free molecule, so a lower form may lie behind a barrier. A path may pass through such a form, and the values still count from the given one.", "the_layer_alone_in_rev-vdW-DF2": {"copies_by_their_bonds": {"H to 3 Mo": 6, "H to 2 Mo": 6}}, "search": "The learned potential PET-MAD began 36 scans and 80 guesses with the bonds half made, tried tops in 80 further arrangements of the spectators, and refined the lowest. DFT tried 2 of its lowest paths, and a lower one may exist. Moves between sites, of the spectators too, are taken to be faster than the step.", "known_errors": ["Against 15 barriers of small molecules on Ru, Rh, Ir and NiAl, derived from measurements (three are those of functionals that match molecular beams, one of them RPBE), the mean absolute error was 0.41 eV (46% of the mean size) in rev-vdW-DF2, 0.50 (55%) in r²SCAN+rVV10, 0.35 (39%) in optB88-vdW and 0.16 (18%) in RPBE. On average rev-vdW-DF2 put the 7 from the gas 0.56 eV (77%) too low, the 5 splittings on the surface 0.29 eV (31%) too low and the 3 recombinations 0.28 eV (22%) too high. In rev-vdW-DF2, 29 differences between them of over 0.2 eV (0.87 on average) were 58% off, and 86% had the right sign. So rev-vdW-DF2 missed our pass mark (0.2 eV and 25%, with differences under 50% off and 85% right in sign). RPBE met it. Trends between faces are barely tested. No measured case had a halogen, a precursor or a large ligand, or was on Mo or a silicide.", "In all 26 whole reactions that were checked against tabulated enthalpies (of metal halides, carbonyls and RuO₄), all four methods put the way from the gaseous precursor to the film too far uphill, by a mean 1.6 to 1.9 eV a molecule (47% to 57% of the mean size). Their spread doesn't show this error, and how it's shared among the steps is unknown.", "That check is of clean faces. Among spectators only two values were checked, water's binding among O on Ru and CO's barrier to burning among O on Rh (with 0.44 of a layer, against the measured 0.5), and the mean absolute error was 0.18 eV (20% of the mean size) in rev-vdW-DF2, 0.33 (37%) in r²SCAN+rVV10, 0.18 (21%) in optB88-vdW and 0.27 (30%) in RPBE. These are too few for a pass.", "A lower arrangement may exist. A fragment that is no step's reactant has seldom had such a start.", "Of 161 random states and tops on covered faces, a search twice as long from another seed found one lower by over 0.1 eV for 29 (18%), by 1.12 eV at most, and only a higher one for 25. It found one for 1 of the 2 that had none.", "In 14 random cases with no spin in the narrower cells, VASP's r²SCAN+rVV10 gave the saddles' heights over their two ends within 0.008 eV of this program's on average (1.0% of their mean size), and 0.04 eV at worst."], "outcome": "On the lowest proposed path DFT couldn't converge this step's saddle, so the barrier is only an estimate, which may be too high or too low. The top is no stationary point: DFT relaxed it with its reacting coordinates held where PET-MAD's path was highest, and with springs on any other bond within the adsorbate that was about to part. ", "in_rev-vdW-DF2": {"apart": {"MoCl4*": "Mo to 5 Mo; Cl to 2 Mo (×3); Cl to 1 Mo", "H*": "H to 3 Mo"}, "at_the_top": {"bonds_to_the_slab_Å": {"Mo1–Mo(s)": [2.44, 2.6, 2.64, 3.12, 3.22, 3.44], "Cl2–Mo(s)": [2.52, 2.96], "Cl3–Mo(s)": [2.49, 2.64], "Cl4–Mo(s)": [2.57], "Cl5–Mo(s)": [2.81]}, "own_bonds_Å": {"Mo1–Cl2": 2.56, "Mo1–Cl3": 2.7, "Mo1–Cl4": 2.42, "Cl5–H6": 1.29}, "bader_charge_e": -1.11, "bader_charges_e": {"Mo1": 0.58, "Cl2": -0.56, "Cl3": -0.6, "Cl4": -0.56, "Cl5": -0.27, "H6": 0.3}, "work_function_eV": {"the_layer_alone": 5.1, "with_it": 4.73}, "wavenumbers_cm-1": "186i 36 71 71 81 90 103 109 129 145 166 173 196 243 247 254 282 2782", "to_the_nearest_spectators_Å": ["Cl4–H(l) 2.59", "Cl2–H(l) 2.64", "Cl5–H(l) 2.83"]}}, "notes": ["The clean face's top is no saddle."], "doubts": ["Some of these results are doubtful; see the notes after them."], "notes_on_the_results": {"doubts": ["In rev-vdW-DF2 1 of 5 starts of MoCl4* didn't stay as they were. The lowest of those became MoCl3* + Cl*, 0.61 eV below the given state, which may be short-lived.", "On PET-MAD 20 of 56 starts of MoCl4* broke up, so it may split where it reaches the slab, as most of those starts put it in a ready hole in the layer. Its state is only the lowest that stayed whole.", "In rev-vdW-DF2 1 of 5 starts of MoCl4* on the clean face didn't stay as they were. The lowest of those became MoCl2* + 2 Cl*, 1.58 eV below the given state, which may be short-lived.", "On PET-MAD 82 of 112 starts of MoCl4* on the clean face broke up, so it may split as it lands. Its state is only the lowest that stayed whole."]}, "run_times": ["a search for a fragment's layers with the learned potential PET-MAD (92 atoms): 1,230 s on 16 vCPUs (AMD EPYC).", "anneals by molecular dynamics, and relaxations with a learned potential, and not DFT (78 atoms): 112 s on one shared H100.", "relaxations with a learned potential, and not DFT (78 atoms): 1 s on one shared H100.", "rev-vdW-DF2 relaxation of a slab in our DFT code, 5 runs (78 atoms): 66 to 81 s each on 16 vCPUs (AMD EPYC).", "rev-vdW-DF2 single point on a slab in our DFT code, with a search for lower electronic states, 4 runs (78 to 84 atoms): 27 to 554 s each on 16 vCPUs (AMD EPYC).", "a search for a fragment's poses with the learned potential PET-MAD (71 atoms): 884 s on 16 vCPUs (AMD EPYC).", "a search for a step's saddles with the learned potential PET-MAD, 2 runs (72 to 84 atoms): 1,058 to 2,846 s each on 16 vCPUs (AMD EPYC).", "a search for a fragment's poses among spectators with the learned potential PET-MAD (83 atoms): 701 s on 16 vCPUs (AMD EPYC).", "rev-vdW-DF2 search for a saddle and its ends in our DFT code, with the learned potential PET-MAD choosing the steps (84 atoms): 5,443 s on 16 vCPUs (Intel Xeon).", "r²SCAN+rVV10 single point on a slab in our DFT code, with a search for lower electronic states, 2 runs (78 to 84 atoms): 158 to 246 s each on 16 vCPUs (AMD EPYC).", "optB88-vdW single point on a slab in our DFT code, with a search for lower electronic states, 2 runs (78 to 84 atoms): 53 to 60 s each on 16 vCPUs (AMD EPYC).", "RPBE single point on a slab in our DFT code, with a search for lower electronic states, 2 runs (78 to 84 atoms): 39 to 73 s each on 16 vCPUs (AMD EPYC, Intel Xeon).", "rev-vdW-DF2 force constants of an adsorbate by finite differences in our DFT code (84 atoms): 578 s on 16 vCPUs (AMD EPYC)."]}